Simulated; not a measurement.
{"material": "amorphous SiO₂/largely crystalline HfO₂ with an oxide layer of 50% Be and 50% Y", "family": "dipole layers between amorphous silica and largely crystalline hafnia", "design": {"dopant": "Be", "codopant": "Y", "share": 50}, "added_cations_1e14_per_cm2": {"Be": 3.63, "Y": 3.63}, "method": "Learned potentials made this structure. NEP89 quenched the two films, and PET-MAD relaxed them, and then, with every mass set to 25 u, melted the middle of the stack at 5000 K, held it at 3200 K for 4.5 ps, cooled it to 1400 K in 9 ps and then to 100 K, and relaxed it. r²SCAN at 500 eV (PAW, Γ point, dipole correction) then relaxed it for up to 12 steps, towards 0.12 eV/Å. Atoms tagged 0 stayed where the potentials put them, and those tagged 2 moved as one body. The undoped stacks' and crystalline oxides' values were calculated beforehand in the DFT code, with the same PAW files. A threshold shift is the vacuum step of a blank, which is the same stack with a layer of HfO₂, less this stack's.", "check_against_measurements": "This method missed its check: for six elements, differences between mean shifts were 0.32 V off, where 0.25 was allowed and predicting no change gives 0.44. That supports a large change's direction, and not its size. The other quantities are unchecked. No measured shift was compared for Be. Measured with Y alone, in other stacks: −0.14 V for 0.1 nm of its oxide, and −0.22 V for 0.7 nm (Zheng et al., IEEE Transactions on Electron Devices, 2022).", "limits": "There is no silicon channel, gate metal or fixed charge, and the layer was put at the interface by hand. The potentials have no explicit long-range electrostatics. PET-MAD's energies favour large dipoles more than r²SCAN's do, so it probably exaggerates differences between layers. The slab's free faces can set its gap. The melt's height is fixed by an assumed volume for each oxide, which the added thickness mostly repeats.", "note": "This is one small glass. Its step scatters from glass to glass by 0.6 to 1.2 V, depending on the layer, so only the mean of many is a prediction. A state's shares are as the DFT code divides it among the atoms, and another division would give other shares.", "zero_of_the_shifts": "The blank only adds HfO₂ to HfO₂, which should shift nothing, yet its vacuum step lies 0.26 ± 0.05 V from that of the stack with no layer, for an unknown cause. So the zero of these shifts is unsure by about that much, and those from the blank were mostly more negative than the measured ones. This layer's mean shift is negative from the blank and positive from the stack with no layer, so the calculation doesn't show which way it moves a threshold.", "threshold_shift_of_all_cells_V": {"mean": -0.148, "standard_error": 0.07, "cells": 128, "mean_from_the_stack_with_no_layer": 0.117}, "r2SCAN": {"vacuum_step_hafnia_less_silica_eV": -1.496, "slab_gap_eV": 3.723, "highest_filled_state_shares": {"O": 0.94, "Si": 0.0, "Hf": 0.05, "Y": 0.01, "Be": 0.0}, "lowest_empty_state_shares": {"O": 0.39, "Si": 0.0, "Hf": 0.6, "Y": 0.01, "Be": 0.0}, "threshold_shift_V": -0.148, "largest_force_left_eV_per_angstrom": 0.715, "dopants": {"Be": {"effective_coordination_number": 3.59, "oxygen_bond_angstrom": 1.61, "share_of_its_oxygens_on_Si": 0.58, "share_of_its_oxygens_on_Hf": 0.42}, "Y": {"effective_coordination_number": 5.4, "oxygen_bond_angstrom": 2.301, "share_of_its_oxygens_on_Si": 0.42, "share_of_its_oxygens_on_Hf": 0.74}}, "Si_O_Si_bridges": 40, "oxygens_on_one_Si": 16, "O_O_bonds": 0}, "structure_from_the_learned_potentials": {"cell_angstrom": [10.5, 10.5, 28.0], "elements": "O Si Si O O Si Si O O Si O O Si O O O O O Si O O O O O O O O O Si O O Si O O O Si Si O O O Si O O O Si O O Si O O Si Si Si O Si O O O O Si O O Si Si Si O Si Si O O O O O O Hf O Hf Hf O O O O Hf Hf O Hf O O O O O O Hf Hf O O Hf Hf O O Hf O O Hf Hf O O O O Hf Hf O O Hf O O Hf O O O O O Hf O O Hf O Hf O Hf O O O O Hf O O O Hf O O O O Hf O Y O Y Be O Be Be Y O O Y O O O Be O O", "tags": "011101000001011010001111010101010000000011110111101000111001010111011001112211222121221112221211221122122221111211211122121212111222221211221121111111111111111111", "positions_angstrom": [[0.079, 10.281, 7.594], [7.035, 3.216, 11.831], [2.485, 8.254, 15.194], [1.298, 3.454, 9.701], [1.404, 2.57, 7.39], [6.626, 2.799, 8.984], [5.028, 10.358, 6.958], [2.867, 2.865, 5.28], [10.083, 4.404, 7.613], [9.795, 4.608, 6.002], [2.537, 8.238, 8.362], [5.248, 2.194, 9.323], [1.362, 2.436, 5.768], [0.691, 9.487, 9.763], [4.52, 0.418, 11.065], [9.0, 10.304, 5.435], [6.597, 7.101, 9.656], [5.268, 10.115, 8.537], [1.043, 3.939, 8.19], [8.203, 4.44, 5.651], [8.545, 9.095, 8.904], [7.411, 4.38, 12.876], [9.015, 0.531, 14.965], [1.628, 0.933, 11.054], [4.459, 1.349, 6.654], [10.128, 0.896, 12.474], [0.972, 0.906, 5.378], [4.388, 8.334, 10.274], [0.024, 10.211, 5.956], [3.274, 2.707, 11.499], [4.045, 9.175, 6.425], [0.311, 2.125, 13.243], [6.815, 3.069, 7.434], [0.403, 8.743, 5.435], [2.076, 5.134, 7.795], [9.358, 0.05, 8.646], [3.682, 5.298, 8.017], [0.218, 3.483, 5.242], [10.279, 6.094, 5.552], [7.656, 1.917, 5.315], [5.078, 6.834, 10.299], [8.732, 7.636, 11.082], [0.918, 8.447, 14.805], [10.338, 6.536, 12.91], [0.621, 7.326, 6.175], [4.251, 5.617, 9.513], [5.454, 3.286, 11.571], [5.188, 9.75, 10.133], [6.705, 9.468, 10.682], [2.228, 7.192, 5.964], [0.179, 10.489, 11.109], [4.264, 2.882, 6.126], [7.805, 0.562, 6.18], [8.265, 0.832, 7.725], [6.234, 1.452, 13.862], [7.591, 3.213, 10.2], [2.861, 6.662, 15.158], [6.435, 10.212, 6.176], [4.238, 3.925, 7.383], [10.28, 7.516, 11.634], [4.31, 6.599, 7.263], [0.755, 7.065, 10.349], [3.308, 7.849, 6.973], [1.741, 2.607, 10.997], [1.04, 8.07, 9.056], [9.599, 0.778, 10.056], [7.058, 3.302, 5.863], [7.683, 8.303, 10.049], [5.063, 6.389, 11.809], [5.545, 3.432, 5.246], [0.199, 7.421, 7.76], [7.2, 1.752, 12.558], [9.483, 7.467, 19.131], [4.666, 1.891, 13.581], [4.273, 3.728, 21.233], [0.391, 3.731, 22.707], [3.81, 8.858, 18.243], [3.425, 4.786, 15.688], [5.689, 5.483, 20.75], [3.159, 5.478, 20.945], [2.833, 0.227, 22.755], [9.658, 9.098, 17.076], [6.937, 1.977, 22.333], [1.528, 5.591, 18.636], [8.41, 5.479, 20.945], [6.938, 8.977, 22.333], [6.853, 3.988, 18.565], [1.598, 3.378, 18.762], [0.314, 2.332, 16.463], [8.082, 7.227, 22.757], [5.642, 3.731, 22.705], [5.686, 1.981, 20.748], [8.863, 2.318, 15.656], [1.688, 8.976, 22.335], [9.57, 0.181, 19.203], [6.14, 10.397, 14.245], [1.688, 5.477, 22.336], [4.274, 7.228, 21.234], [0.252, 5.615, 17.188], [9.446, 3.623, 19.21], [1.688, 1.977, 22.333], [0.392, 0.231, 22.706], [9.834, 3.129, 14.077], [9.525, 3.728, 21.233], [9.524, 7.23, 21.233], [0.391, 7.233, 22.709], [0.437, 1.982, 20.749], [8.552, 1.96, 17.561], [6.746, 0.307, 18.694], [5.89, 8.571, 15.03], [5.336, 5.374, 18.432], [3.16, 8.977, 20.945], [4.338, 3.549, 19.135], [6.671, 4.732, 14.788], [8.083, 0.227, 22.756], [3.111, 2.612, 16.481], [9.574, 9.199, 15.133], [5.416, 4.81, 16.391], [2.832, 7.225, 22.758], [3.159, 1.98, 20.944], [5.852, 6.624, 14.329], [8.41, 8.979, 20.945], [3.128, 2.094, 18.402], [2.834, 3.727, 22.759], [2.62, 8.952, 16.669], [9.523, 0.229, 21.232], [4.01, 0.223, 19.026], [7.278, 2.095, 19.087], [1.719, 4.085, 14.976], [4.273, 0.229, 21.232], [5.641, 0.232, 22.706], [0.439, 5.483, 20.751], [8.41, 1.979, 20.943], [5.641, 7.231, 22.708], [0.463, 9.142, 18.605], [0.438, 8.981, 20.749], [3.604, 9.045, 14.244], [8.424, 4.691, 15.774], [6.938, 5.477, 22.335], [5.688, 8.981, 20.75], [4.478, 7.198, 19.147], [3.23, 5.414, 17.628], [8.084, 3.727, 22.757], [0.018, 1.997, 18.452], [0.137, 9.087, 12.092], [3.195, 0.393, 12.959], [6.914, 6.685, 18.161], [8.646, 5.41, 18.11], [4.955, 5.972, 13.195], [1.595, 1.571, 14.142], [1.692, 2.555, 15.576], [4.634, 2.085, 10.762], [10.49, 5.284, 14.683], [1.495, 0.523, 18.396], [0.831, 3.226, 12.156], [7.562, 8.823, 18.566], [7.844, 8.273, 15.159], [6.816, 2.534, 14.991], [5.399, 8.771, 16.93], [4.38, 3.298, 12.732], [1.854, 7.663, 18.779], [4.531, 4.533, 13.794]]}, "structure_after_r2SCAN": {"cell_angstrom": [10.5, 10.5, 28.0], "elements": "O Si Si O O Si Si O O Si O O Si O O O O O Si O O O O O O O O O Si O O Si O O O Si Si O O O Si O O O Si O O Si O O Si Si Si O Si O O O O Si O O Si Si Si O Si Si O O O O O O Hf O Hf Hf O O O O Hf Hf O Hf O O O O O O Hf Hf O O Hf Hf O O Hf O O Hf Hf O O O O Hf Hf O O Hf O O Hf O O O O O Hf O O Hf O Hf O Hf O O O O Hf O O O Hf O O O O Hf O Y O Y Be O Be Be Y O O Y O O O Be O O", "tags": "011101000001011010001111010101010000000011110111101000111001010111011001112211222121221112221211221122122221111211211122121212111222221211221121111111111111111111", "positions_angstrom": [[0.079, 10.281, 7.594], [7.234, 3.11, 11.71], [2.965, 8.22, 14.79], [1.339, 3.49, 9.687], [1.404, 2.57, 7.39], [6.72, 2.704, 8.953], [5.028, 10.358, 6.958], [2.867, 2.865, 5.28], [10.083, 4.404, 7.613], [9.795, 4.608, 6.002], [2.537, 8.238, 8.362], [5.362, 2.064, 9.288], [1.362, 2.436, 5.768], [0.73, 9.513, 9.759], [4.552, 0.344, 11.059], [9.0, 10.304, 5.435], [6.649, 7.105, 9.504], [5.268, 10.115, 8.537], [1.043, 3.939, 8.19], [8.203, 4.44, 5.651], [8.596, 9.09, 8.922], [7.681, 4.287, 12.702], [9.465, 0.314, 14.774], [1.71, 0.984, 10.932], [4.459, 1.349, 6.654], [10.24, 1.034, 12.35], [0.972, 0.906, 5.378], [4.425, 8.269, 10.224], [0.024, 10.211, 5.956], [3.442, 2.724, 11.375], [4.045, 9.175, 6.425], [0.512, 2.186, 13.135], [6.815, 3.069, 7.434], [0.403, 8.743, 5.435], [2.076, 5.134, 7.795], [9.358, 0.05, 8.646], [3.682, 5.298, 8.017], [0.218, 3.483, 5.242], [10.279, 6.094, 5.552], [7.656, 1.917, 5.315], [5.167, 6.797, 10.218], [8.716, 7.581, 11.082], [1.787, 8.998, 13.996], [10.418, 6.928, 13.079], [0.621, 7.326, 6.175], [4.271, 5.598, 9.502], [5.649, 3.186, 11.486], [5.203, 9.696, 10.109], [6.725, 9.422, 10.657], [2.228, 7.192, 5.964], [0.24, 10.601, 11.03], [4.264, 2.882, 6.126], [7.805, 0.562, 6.18], [8.265, 0.832, 7.725], [6.432, 1.382, 13.751], [7.76, 3.111, 10.096], [2.961, 6.59, 14.798], [6.435, 10.212, 6.176], [4.238, 3.925, 7.383], [10.257, 7.617, 11.618], [4.31, 6.599, 7.263], [0.743, 7.122, 10.382], [3.308, 7.849, 6.973], [1.904, 2.64, 10.93], [1.044, 8.089, 9.049], [9.634, 0.841, 9.998], [7.058, 3.302, 5.863], [7.702, 8.272, 10.016], [5.331, 6.363, 11.713], [5.545, 3.432, 5.246], [0.199, 7.421, 7.76], [7.378, 1.643, 12.422], [9.751, 7.388, 18.735], [4.856, 1.773, 13.49], [4.603, 3.559, 20.875], [0.721, 3.562, 22.35], [4.088, 8.692, 17.942], [3.662, 4.711, 15.398], [6.018, 5.314, 20.392], [3.489, 5.309, 20.587], [3.163, 0.058, 22.398], [10.672, 8.637, 16.279], [7.266, 1.808, 21.976], [1.839, 5.412, 18.36], [8.74, 5.31, 20.588], [7.267, 8.808, 21.976], [7.221, 3.892, 18.225], [1.982, 3.221, 18.485], [0.592, 2.24, 16.237], [8.412, 7.058, 22.399], [5.972, 3.562, 22.348], [6.016, 1.812, 20.39], [9.131, 2.044, 15.457], [2.018, 8.807, 21.977], [9.9, -0.088, 18.793], [6.531, 10.382, 14.26], [2.017, 5.308, 21.978], [4.604, 7.06, 20.877], [0.584, 5.482, 16.906], [9.908, 3.581, 18.878], [2.017, 1.808, 21.976], [0.722, 0.062, 22.349], [10.009, 3.119, 14.002], [9.854, 3.559, 20.876], [9.854, 7.061, 20.876], [0.721, 7.064, 22.352], [0.767, 1.813, 20.392], [8.862, 1.844, 17.392], [6.992, 0.178, 18.233], [6.353, 8.489, 14.855], [5.646, 5.215, 18.093], [3.49, 8.808, 20.588], [4.752, 3.303, 18.772], [7.003, 4.649, 14.606], [8.413, 0.058, 22.398], [3.396, 2.517, 16.162], [10.1, 9.019, 14.442], [5.654, 4.63, 16.126], [3.162, 7.056, 22.4], [3.489, 1.811, 20.586], [6.178, 6.514, 14.198], [8.739, 8.81, 20.588], [3.431, 1.907, 18.042], [3.163, 3.558, 22.401], [3.0, 8.805, 16.315], [9.853, 0.06, 20.874], [4.345, 0.057, 18.717], [7.383, 1.963, 18.722], [1.94, 4.011, 14.772], [4.602, 0.06, 20.875], [5.971, 0.063, 22.348], [0.768, 5.314, 20.393], [8.739, 1.81, 20.586], [5.971, 7.062, 22.351], [0.771, 8.931, 18.119], [0.768, 8.812, 20.392], [4.28, 8.843, 14.019], [8.7, 4.755, 15.608], [7.268, 5.308, 21.977], [6.018, 8.812, 20.393], [4.803, 7.048, 18.827], [3.537, 5.297, 17.353], [8.413, 3.558, 22.4], [0.324, 1.841, 18.18], [-0.011, 9.217, 12.031], [3.296, 0.188, 12.982], [7.191, 6.531, 17.868], [8.968, 5.308, 17.814], [5.233, 5.918, 13.08], [1.792, 1.558, 13.962], [1.95, 2.489, 15.358], [4.751, 1.994, 10.721], [10.722, 5.246, 14.631], [1.832, 0.394, 18.026], [1.048, 3.315, 12.105], [7.62, 8.629, 18.473], [8.309, 8.232, 14.826], [7.106, 2.46, 14.843], [5.769, 8.602, 16.756], [4.566, 3.207, 12.615], [2.173, 7.492, 18.467], [4.744, 4.479, 13.599]]}, "run_times": ["melt and quench of 2 cells with the learned potential PET-MAD, 64 runs (162 atoms): 2,547 to 5,842 s each on 4 vCPUs (AMD EPYC, Intel Xeon).", "r²SCAN relaxation, 128 runs (162 atoms): 96 to 943 s each on 16 vCPUs (AMD EPYC, Intel Xeon).", "HSE06 single point, 4 runs (162 atoms): 410 to 901 s each on 16 vCPUs (AMD EPYC, Intel Xeon)."]}